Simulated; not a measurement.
{"formula": "Sr2CaNpN4", "space_group": "Fmm2", "property": "Bader charges", "method": {"name": "r²SCAN, with Bader's analysis of the density", "program": "our DFT code", "known_error": "In our tests on over 100 crystals, our DFT code's and VASP's mean charges of an element differed by 0.01 e in the median, and by about 0.3 e at most, in perchlorates, where our DFT code's match a calculation with all the electrons."}, "notes": ["Sites are numbered by element in the order of the structure's list, and are given only where an element's atoms differ by 0.05 e or more.", "A Bader charge is not an oxidation state: in a salt it's usually smaller, and in an alloy it also counts how the atoms share the space.", "Our own script averages the atoms' charges, and gives any maximum of the density on a bond between two like atoms of a non-metal or metalloid to those atoms.", "The values leave out spin–orbit coupling.", "The remaining notes are on the crystal's structure and ground state.", "A partly filled 5f shell has several states in r²SCAN, and a calculation can end in one that is up to 0.1 eV per atom above the lowest, with another gap and another ranking of the magnetic orders.", "The ground state's moments on neptunium are the spins alone, without the orbital moments that spin–orbit coupling brings. The real moments on neptunium, and their order, may be quite different, or they may vanish.", "r²SCAN puts the filled 5f levels of neptunium too high and the empty ones too low, so the real gap may be much wider than r²SCAN's.", "With spin–orbit coupling a gap in r²SCAN is usually too narrow, so it needn't be nearer the real one than the gap without.", "r²SCAN can choose the wrong magnetic order, or give one to a crystal that really has none."], "values": {"mean_charges_e": {"Sr": 1.44, "Ca": 1.46, "Np": 2.24, "N": -1.64}, "charges_of_unlike_sites_e": {"N1": -1.56, "N2": -1.73}, "mean_basin_volumes_Å3": {"Sr": 16.8, "Ca": 13.8, "Np": 16.3, "N": 16.9}}, "structure": {"cell": {"a": 6.992, "b": 10.733, "c": 6.991}, "sites": [["Sr", "8b", 0.25, 0.25, 0], ["Ca", "4a", 0, 0, 0.2497], ["Np", "4a", 0, 0, 0.747], ["N", "8c", 0, 0.1826, 0.7502], ["N", "8d", 0.2447, 0, 0.5048]], "relaxed_in": "r²SCAN", "starting_structure": "a calculated one, made by putting other elements into a structure from the Materials Project or the Crystallography Open Database and relaxing it with the learned potential PET-OMat"}, "ground_state": {"method": "r²SCAN", "program": "our DFT code", "energy_above_hull_meV_per_atom": 36, "magnetic_order": "antiferromagnetic"}, "run_times": {"this_property": ["Our DFT code, r²SCAN single point with Bader charges (16 atoms, 144 k-points, spin-polarised): 22 s on 16 vCPUs (Intel Xeon)."]}}